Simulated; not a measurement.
{"formula": "VCr3As4", "space_group": "P2/m", "property": "electric field gradients and quadrupole couplings", "method": {"name": "r²SCAN", "program": "dft", "known_error": "In our tests on 74 crystals, none a known magnet or with a U, 83 quadrupole couplings lay typically 10% from the measured ones, but small ones can be far off, and in four salts with nearly degenerate d orbitals Fe's Mössbauer splittings were mostly 1.6 to 3 times too large."}, "notes": ["The gradients are for atoms at rest. Vzz is the tensor's principal value of largest size. A coupling is the size of eQVzz/h, for the isotope's tabulated quadrupole moment Q (Stone, IAEA, INDC(NDS)-0833, 2021). A site's number counts its element's sites in the structure's order.", "The gradients are those of the magnetic state, whose order, uneven filling of the orbitals or slight distortion can give a site a gradient or an asymmetry that the structure's symmetry forbids. Where it makes a site's atoms differ, the largest is given. An NQR line leaves out the hyperfine field of that order, which would split it.", "The remaining notes are on the crystal's structure and ground state.", "r²SCAN puts the magnetic metals Cr, Fe and Co too low in energy beside many of their compounds, so one that has been made can seem unstable, most of all where that element is among its competing phases.", "r²SCAN can give a metal moments that are too large, or that the real one lacks, and can choose the wrong order.", "r²SCAN's large moments on Cr made several metals' volumes over 5% too large in our tests."], "caution": "Some of these results are doubtful; see the notes after them.", "structure": {"cell": {"a": 5.512, "b": 3.714, "c": 6.545, "beta": 90.02}, "sites": [["V", "1a", 0, 0, 0], ["Cr", "1d", 0.5, 0, 0], ["Cr", "1f", 0, 0.5, 0.5], ["Cr", "1h", 0.5, 0.5, 0.5], ["As", "2m", 0.2522, 0, 0.6671], ["As", "2n", 0.2566, 0.5, 0.1703]], "relaxed_in": "r²SCAN", "starting_structure": "a calculated one from the Materials Project"}, "values": {"sites": {"V": {"Vzz_1e21_V_per_m2": -3.18, "asymmetry": 0.74, "isotope": "51V", "quadrupole_coupling_size_MHz": 3.99, "highest_NQR_line_MHz": 0.805}, "Cr1": {"Vzz_1e21_V_per_m2": -1.49, "asymmetry": 0.67, "isotope": "53Cr", "quadrupole_coupling_size_MHz": 5.4, "highest_NQR_line_MHz": 2.89}, "Cr2": {"Vzz_1e21_V_per_m2": -1.24, "asymmetry": 0.28, "isotope": "53Cr", "quadrupole_coupling_size_MHz": 4.5, "highest_NQR_line_MHz": 2.28}, "Cr3": {"Vzz_1e21_V_per_m2": -0.84, "asymmetry": 0.2, "isotope": "53Cr", "quadrupole_coupling_size_MHz": 3.06, "highest_NQR_line_MHz": 1.54}, "As1": {"Vzz_1e21_V_per_m2": 4.33, "asymmetry": 0.91, "Vzz_axis": "at 69° to its shortest bond (to Cr)", "isotope": "75As", "quadrupole_coupling_size_MHz": 32.6, "highest_NQR_line_MHz": 18.4}, "As2": {"Vzz_1e21_V_per_m2": 3.8, "asymmetry": 0.15, "Vzz_axis": "at 84° to its shortest bond (to Cr)", "isotope": "75As", "quadrupole_coupling_size_MHz": 28.6, "highest_NQR_line_MHz": 14.3}}}, "ground_state": {"method": "r²SCAN", "program": "dft", "energy_above_hull_meV_per_atom": 13, "magnetic_order": "ferrimagnetic"}, "notes_on_the_results": {"notes": ["By Löwdin's projections, As1's p orbital along the axis of Vzz holds 1.26 electrons, and the two across it 1.31 each on average; As2's p orbital along the axis of Vzz holds 1.27 electrons, and the two across it 1.30 each on average. These counts move charge from anions to cations, so they compare only between sites with like neighbours, and to about 0.03 electron. In our tests an imbalance of under 0.2 electron followed the gradient poorly.", "At V, Cr1, Cr2 and Cr3, a coarser mesh of k-points may change the gradient by up to a quarter, or by 0.04 × 10²¹ V/m² where it is small.", "Where the asymmetry is near 1, Vzz's sign and axis say little.", "The remaining notes are on the crystal's structure and ground state.", "The crystal's relaxation began in space group Pm with 8 atoms in the primitive cell, and ended within 0.03 Å of the higher symmetry of space group P2/m."]}, "run_times": {"this_property": ["r²SCAN single point with electric field gradients, 2 runs (8 atoms, spin-polarised): 1.8 min (1,344 k-points) and 2.9 min (2,880 k-points) on 16 vCPUs (AMD EPYC).", "r²SCAN single point (8 atoms, 672 k-points, spin-polarised): 65 s on 16 vCPUs (AMD EPYC).", "Together these used 93 vCPU-minutes."]}}